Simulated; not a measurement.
{"molecule": "CrO2(OEt)2", "what": "How diethoxodioxochromium ionises, takes up an electron and breaks into ions, in the gas", "formula": "C4H10CrO4", "ligands": {"OEt": "ethoxo"}, "about": "Each species is calculated as one molecule in vacuum, in its lowest form found. Molecules are chosen to fill series, and some have never been made.", "series": ["The ions of CrO2X2, in the gas", "Ions by the loss of O from CrO2X2, in the gas", "Ions by the loss of X from CrO2X2, in the gas"], "method": {"program": "PySCF 2.15.1, with density fitting. Our own code converges most of its orbitals, by direct minimisation, moves the atoms, and does some of its sums in a faster order.", "structures": "Relaxed in ωB97X-D3(BJ) and def2-TZVP (def2-SVP on C and H past 12 atoms), with core potentials beyond Kr, and with diffuse s and p functions for an anion. Differences of its forces gave the harmonic vibrations. Hirshfeld's charges and spins rest on spherical, spin-restricted Hartree–Fock atoms in their ground configurations, with fractional fillings.", "search": "A neutral's shapes, conformers and spins were searched with the learned potential OrbMol-v2, and then with DFT. Each ion was relaxed in its likely spins, first in def2-SVP, from the neutral's structure, from forms that the potential proposed and, with up to 8 atoms, from stretched and bent ones. It's the lowest form that any start reached, even if its bonds changed. Other isomers weren't searched for, and may lie lower.", "energies": "Differences of single points on those structures, with all electrons and scalar relativity (X2C), in x2c-TZVPPall with diffuse s, p and d functions (on H, x2c-TZVPall with a diffuse s). Each electronic state is the lowest found in ωB97X-D3(BJ), and the other methods start from it. Open shells are unrestricted, and so is a singlet where that was found to lower it. The main method is ωB97M-V, whose VV10 term is added after convergence, and B2GP-PLYP is a double hybrid. Each species has the spin that is lowest in ωB97M-V, unless all three other functionals put another lower. PBE0, and r²SCAN more so, tend to spread a hole or an extra electron too widely, which makes such ions too stable. An anion counts only if it holds its electron, in ωB97M-V and at its own structure, since the energy of one that doesn't depends on the basis.", "shared_terms": "Every method's value includes the same spin–orbit shift, from two-component X2C with Boettger's screening, in a split-valence basis, with 30% exact and 70% non-collinear Slater exchange, whose spin part is scaled where a transition metal's spin would otherwise change. In tests that scaling itself lowered a state by up to 0.14 eV (2% of an ionisation energy), and which states had it isn't recorded. The shift can also miss much of a degenerate level's lowering, which matters most in small radicals of heavy metals. Adiabatic values and thresholds are for 0 K, with the same unscaled zero-point energies. Vertical ones have none. An affinity is positive where the anion lies below the neutral.", "neutrals_whose_search_was_refined_in_PBE0-D3(BJ)_in_dft": ["CrO2(OEt)2", "CrO2(OEt)", "OEt"]}, "checks_against_measurements": ["On 24 measured vertical ionisation energies of transition metals' compounds (d⁰ and d¹⁰ halides and oxides, metallocenes and two carbonyls), ωB97M-V is off by a mean of 0.22 eV (2.3%), which passes the limit of 5% that was set beforehand, as do its trends. It had no case like this one, so this counts as unchecked.", "On 23 measured adiabatic ionisation energies of transition metals' compounds (small oxides, carbonyls, Cp compounds and three monofluorides), ωB97M-V is off by a mean of 0.22 eV (2.9%), which passes the limit of 5% that was set beforehand, as do its trends. It had no case like this one, so this counts as unchecked.", "On 36 measured adiabatic electron affinities of transition metals' compounds (mostly oxides and carbonyls, with only two halides), ωB97M-V is off by a mean of 0.20 eV (9.8%), which passes the limit of 12% that was set beforehand, as do its trends. It had no case like this one, so this counts as unchecked.", "On 14 measured vertical detachment energies (two thirds of them of metal halides' closed-shell anions), ωB97M-V is off by a mean of 0.13 eV (2.7%), but that is too few to judge. It gave no value for 1 more. Its mean signed error is -2.0%, and its largest is 0.22 eV. Its differences between related molecules are 17% off, and 5 of the 5 that are clearly not zero have the right sign. The other methods' mean errors are PBE0-D3(BJ) 11.1% on 14, r²SCAN-D4 15.0% on 14, B2GP-PLYP-D3(BJ) 5.4% on 14, CCSD(T) 1.2% on 14.", "On 16 measured thresholds of dissociative ionisation (of halomethanes, three hydrides and three carbonyls), ωB97M-V is off by a mean of 0.25 eV (2.1%), which passes the limit of 3% that was set beforehand, as do its trends. It had no case like this one, so this counts as unchecked.", "Vertical affinities and the other thresholds have no check of their own."], "check_of_the_search": "120 of these molecules, of up to 25 atoms, were drawn at random and calculated again from other starts, with twice the search. Of 63 main-group ones, 59 kept their ionisation energies and adiabatic affinity within 0.05 eV (about 0.5% of an ionisation energy), and in 1 a value changed by over 0.2 eV or only one search found the ion. Of 57 with a transition metal, 54 kept their ionisation energies and adiabatic affinity within 0.05 eV (about 0.5% of an ionisation energy), and in none a value changed by over 0.2 eV or only one search found the ion.", "check_in_a_second_code": "Psi4 1.11 repeated ωB97M-V's single points for 56 small molecules drawn at random, from its own first guess and with no search for the electronic state. Of 99 adiabatic ionisation energies and affinities, 88 agree within 0.02 eV (about 0.2% of an ionisation energy, or 1% of an affinity), and 9 differ by over 0.1 eV. In 8 of those Psi4's total energies are the higher, as they would be if it stopped in a higher state. The median difference is 0.3 meV. ", "doubts": ["Some of these results are doubtful; see the notes after them."], "ionisation": {"vertical_ionisation_energy": {"eV": {"ωB97M-V": 10.36, "PBE0-D3(BJ)": 10.09, "r²SCAN-D4": 9.89, "B2GP-PLYP-D3(BJ)": 13.33}, "agreement": "They agree on its sign, and span 3.44 eV (33% of ωB97M-V's).", "of_which_eV": {"spin–orbit": 0.0}}, "adiabatic_ionisation_energy": {"eV": {"ωB97M-V": 9.74, "PBE0-D3(BJ)": 9.61, "r²SCAN-D4": 9.53, "B2GP-PLYP-D3(BJ)": 12.77}, "agreement": "They agree on its sign, and span 3.24 eV (33% of ωB97M-V's).", "of_which_eV": {"zero-point": -0.12, "spin–orbit": 0.0}}, "the_ion's_relaxation_from_the_neutral's_structure_in_ωB97M-V_eV": -0.5, "the_orbital_that_is_emptied_in_ωB97M-V": {"percent_on": {"O 2p": 79, "C 2p": 12, "H 1s": 6}, "rms_radius_Å": 2.0, "without_that_electron_it_is_a": "doublet"}}, "attachment": {"vertical_electron_affinity": {"eV": {"ωB97M-V": 2.03, "PBE0-D3(BJ)": 1.79, "r²SCAN-D4": 1.21, "B2GP-PLYP-D3(BJ)": 0.37}, "agreement": "They agree on its sign, and span 1.66 eV (82% of ωB97M-V's).", "of_which_eV": {"spin–orbit": 0.0}}, "adiabatic_electron_affinity": {"eV": {"ωB97M-V": 2.83, "PBE0-D3(BJ)": 2.62, "r²SCAN-D4": 2.15, "B2GP-PLYP-D3(BJ)": 1.15}, "agreement": "They agree on its sign, and span 1.68 eV (59% of ωB97M-V's).", "of_which_eV": {"zero-point": 0.07, "spin–orbit": 0.0}}, "anion's_vertical_detachment_energy": {"eV": {"ωB97M-V": 3.66, "PBE0-D3(BJ)": 3.39, "r²SCAN-D4": 2.77, "B2GP-PLYP-D3(BJ)": 1.5}, "agreement": "They agree on its sign, and span 2.16 eV (59% of ωB97M-V's).", "of_which_eV": {"spin–orbit": 0.0}}, "the_ion's_relaxation_from_the_neutral's_structure_in_ωB97M-V_eV": -0.73, "the_extra_electron's_orbital_in_the_relaxed_anion_in_ωB97M-V": {"percent_on": {"Cr 3d": 63, "O 2p": 29, "beyond the free atoms' filled and partly filled shells": 6}, "rms_radius_Å": 1.3, "without_that_electron_it_is_a": "singlet"}}, "breaking": {"a_threshold_is": "The least energy that an electron has to bring, for two parts at rest in their lowest forms. An ion can appear later than that, since no barrier or rate of breaking is calculated, and attachment happens only at the molecule's resonances, which aren't calculated either. A negative threshold means that the step gives out energy. To break a bond into neutrals or an ion pair, an electron usually has to excite the molecule first, which can take several eV more than the energy given. Only the breaks that are listed were calculated, and another, such as one within a ligand or the loss of H2 or HX, may need less.", "breaks": [{"parts": [{"species": "CrO(OEt)2", "name": "diethoxooxochromium", "spins": {"CrO(OEt)2": "triplet", "CrO(OEt)2⁺": "doublet", "CrO(OEt)2⁻": "quartet"}, "in_ωB97M-V_eV": {"adiabatic ionisation energy": 8.33, "adiabatic electron affinity": 1.77}}, {"species": "O", "name": "oxygen atom", "spins": {"O": "triplet", "O⁺": "quartet", "O⁻": "doublet"}, "in_ωB97M-V_eV": {"adiabatic ionisation energy": 13.79, "adiabatic electron affinity": 1.47}}], "thresholds": [{"bond dissociation energy at 0 K": "CrO2(OEt)2 → CrO(OEt)2 + O", "eV": {"ωB97M-V": 4.04, "PBE0-D3(BJ)": 4.19, "r²SCAN-D4": 5.33, "B2GP-PLYP-D3(BJ)": 6.47}, "agreement": "They agree on its sign, and span 2.43 eV (60% of ωB97M-V's).", "of_which_eV": {"zero-point": -0.15, "spin–orbit": 0.0}}, {"dissociative ionisation": "e⁻ + CrO2(OEt)2 → CrO(OEt)2⁺ + O + 2 e⁻", "eV": {"ωB97M-V": 12.38, "PBE0-D3(BJ)": 12.35, "r²SCAN-D4": 12.95, "B2GP-PLYP-D3(BJ)": 14.6}, "agreement": "They agree on its sign, and span 2.25 eV (18% of ωB97M-V's).", "of_which_eV": {"zero-point": -0.14, "spin–orbit": 0.0}, "dissociation_energy_of_CrO2(OEt)2⁺_into_these_in_ωB97M-V_eV": 2.64}, {"dissociative ionisation": "e⁻ + CrO2(OEt)2 → CrO(OEt)2 + O⁺ + 2 e⁻", "eV": {"ωB97M-V": 17.83, "PBE0-D3(BJ)": 18.02, "r²SCAN-D4": 19.02, "B2GP-PLYP-D3(BJ)": 20.12}, "agreement": "They agree on its sign, and span 2.29 eV (13% of ωB97M-V's).", "of_which_eV": {"zero-point": -0.15, "spin–orbit": 0.0}, "dissociation_energy_of_CrO2(OEt)2⁺_into_these_in_ωB97M-V_eV": 8.09}, {"dissociative attachment": "e⁻ + CrO2(OEt)2 → CrO(OEt)2⁻ + O", "eV": {"ωB97M-V": 2.27, "PBE0-D3(BJ)": 2.55, "r²SCAN-D4": 3.99, "B2GP-PLYP-D3(BJ)": 4.88}, "agreement": "They agree on its sign, and span 2.61 eV (115% of ωB97M-V's).", "of_which_eV": {"zero-point": -0.23, "spin–orbit": 0.0}, "dissociation_energy_of_CrO2(OEt)2⁻_into_these_in_ωB97M-V_eV": 5.1}, {"dissociative attachment": "e⁻ + CrO2(OEt)2 → CrO(OEt)2 + O⁻", "eV": {"ωB97M-V": 2.57, "PBE0-D3(BJ)": 2.82, "r²SCAN-D4": 3.84, "B2GP-PLYP-D3(BJ)": 5.1}, "agreement": "They agree on its sign, and span 2.53 eV (98% of ωB97M-V's).", "of_which_eV": {"zero-point": -0.15, "spin–orbit": 0.0}, "dissociation_energy_of_CrO2(OEt)2⁻_into_these_in_ωB97M-V_eV": 5.4}, {"ion pair": "e⁻ + CrO2(OEt)2 → CrO(OEt)2⁺ + O⁻ + e⁻", "eV": {"ωB97M-V": 10.91, "PBE0-D3(BJ)": 10.99, "r²SCAN-D4": 11.46, "B2GP-PLYP-D3(BJ)": 13.22}, "agreement": "They agree on its sign, and span 2.31 eV (21% of ωB97M-V's).", "of_which_eV": {"zero-point": -0.14, "spin–orbit": 0.0}}]}, {"parts": [{"species": "CrO2(OEt)", "name": "ethoxodioxochromium", "spins": {"CrO2(OEt)": "doublet", "CrO2(OEt)⁺": "singlet", "CrO2(OEt)⁻": "triplet"}, "in_ωB97M-V_eV": {"adiabatic ionisation energy": 9.84, "adiabatic electron affinity": 2.68}}, {"species": "OEt", "name": "ethoxyl radical", "spins": {"OEt": "doublet", "OEt⁺": "singlet", "OEt⁻": "singlet"}, "in_ωB97M-V_eV": {"adiabatic ionisation energy, to OEt⁺ (rearranged)": 6.28, "adiabatic electron affinity": 1.55}, "notes": ["OEt⁺ has 1 stretched or broken C–H bond (1.89 Å) and 1 new O–H contact at a bonding distance (0.98 Å).", "In the search's def2-SVP, the lowest form with the neutral's bonds is a triplet 3.9 eV higher, which may not be a minimum."]}], "thresholds": [{"bond dissociation energy at 0 K": "CrO2(OEt)2 → CrO2(OEt) + OEt", "eV": {"ωB97M-V": 2.76, "PBE0-D3(BJ)": 2.83, "r²SCAN-D4": 3.32, "B2GP-PLYP-D3(BJ)": 5.82}, "agreement": "They agree on its sign, and span 3.06 eV (111% of ωB97M-V's).", "of_which_eV": {"zero-point": -0.22, "spin–orbit": 0.0}}, {"dissociative ionisation": "e⁻ + CrO2(OEt)2 → CrO2(OEt)⁺ + OEt + 2 e⁻", "eV": {"ωB97M-V": 12.6, "PBE0-D3(BJ)": 12.55, "r²SCAN-D4": 12.63, "B2GP-PLYP-D3(BJ)": 12.45}, "agreement": "They agree on its sign, and span 0.18 eV (1% of ωB97M-V's).", "of_which_eV": {"zero-point": -0.2, "spin–orbit": 0.0}, "dissociation_energy_of_CrO2(OEt)2⁺_into_these_in_ωB97M-V_eV": 2.86}, {"dissociative ionisation": "e⁻ + CrO2(OEt)2 → CrO2(OEt) + OEt⁺ (rearranged) + 2 e⁻", "eV": {"ωB97M-V": 9.04, "PBE0-D3(BJ)": 9.23, "r²SCAN-D4": 9.76, "B2GP-PLYP-D3(BJ)": 12.11}, "agreement": "They agree on its sign, and span 3.07 eV (34% of ωB97M-V's).", "of_which_eV": {"zero-point": -0.1, "spin–orbit": 0.0}, "dissociation_energy_of_CrO2(OEt)2⁺_into_these_in_ωB97M-V_eV": -0.71}, {"dissociative attachment": "e⁻ + CrO2(OEt)2 → CrO2(OEt)⁻ + OEt", "eV": {"ωB97M-V": 0.08, "PBE0-D3(BJ)": 0.27, "r²SCAN-D4": 1.17, "B2GP-PLYP-D3(BJ)": 2.24}, "agreement": "They agree on its sign, and span 2.16 eV (2700% of ωB97M-V's).", "of_which_eV": {"zero-point": -0.27, "spin–orbit": 0.0}, "dissociation_energy_of_CrO2(OEt)2⁻_into_these_in_ωB97M-V_eV": 2.91}, {"dissociative attachment": "e⁻ + CrO2(OEt)2 → CrO2(OEt) + OEt⁻", "eV": {"ωB97M-V": 1.21, "PBE0-D3(BJ)": 1.37, "r²SCAN-D4": 1.82, "B2GP-PLYP-D3(BJ)": 4.22}, "agreement": "They agree on its sign, and span 3.01 eV (249% of ωB97M-V's).", "of_which_eV": {"zero-point": -0.22, "spin–orbit": 0.0}, "dissociation_energy_of_CrO2(OEt)2⁻_into_these_in_ωB97M-V_eV": 4.04}, {"ion pair": "e⁻ + CrO2(OEt)2 → CrO2(OEt)⁻ + OEt⁺ (rearranged) + e⁻", "eV": {"ωB97M-V": 6.35, "PBE0-D3(BJ)": 6.68, "r²SCAN-D4": 7.61, "B2GP-PLYP-D3(BJ)": 8.52}, "agreement": "They agree on its sign, and span 2.17 eV (34% of ωB97M-V's).", "of_which_eV": {"zero-point": -0.16, "spin–orbit": 0.0}}]}], "notes": ["In ωB97M-V the lowest dissociative ionisation here is e⁻ + CrO2(OEt)2 → CrO2(OEt) + OEt⁺ (rearranged) + 2 e⁻, at 9.04 eV. It's the lowest in the other methods too.", "Of the thresholds given, the lowest whose ion keeps its own bonds is e⁻ + CrO2(OEt)2 → CrO(OEt)2⁺ + O + 2 e⁻, at 12.38 eV.", "In ωB97M-V the form found of CrO2(OEt)2⁺ lies 0.71 eV above CrO2(OEt) and OEt⁺ (rearranged), so it's at best metastable, and a loose complex of those would be lower.", "In ωB97M-V the lowest dissociative attachment here is e⁻ + CrO2(OEt)2 → CrO2(OEt)⁻ + OEt, at 0.08 eV. It's the lowest in the other methods too."]}, "structures": [{"species": "CrO2(OEt)2", "spin": "singlet", "in_ωB97X-D3(BJ)": {"parts": [{"part": "Cr", "count": 1, "Hirshfeld_charge_e": 0.78}, {"part": "O", "count": 2, "distances_Å": {"Cr–O": 1.547}, "Hirshfeld_charge_e": -0.3}, {"part": "OEt", "count": 2, "distances_Å": {"Cr–O": 1.732}, "Hirshfeld_charge_e": -0.09}], "angles_degrees": {"O–Cr–O": [108, 109, 110, 112]}, "zero_point_energy_eV": 4.087, "atoms_Å": "Cr 0.000 0.000 0.000; O -0.758 1.134 0.729; O -0.270 0.005 -1.523; C 1.011 -3.180 -0.264; C -0.430 -2.738 -0.074; O -0.520 -1.514 0.661; H 1.517 -3.285 0.708; H 1.039 -4.153 -0.779; H 1.573 -2.453 -0.871; H -0.998 -3.483 0.508; H -0.934 -2.602 -1.046; C 2.015 -0.186 2.646; C 2.233 0.745 1.466; O 1.701 0.206 0.252; H 2.491 0.233 3.547; H 2.454 -1.176 2.448; H 0.942 -0.318 2.856; H 3.309 0.902 1.281; H 1.766 1.728 1.646"}}, {"species": "CrO2(OEt)2⁺", "spin": "doublet", "⟨S²⟩_in_ωB97M-V": 0.76, "starts_relaxed": {"by the learned potential": 36, "by DFT": 3}, "in_ωB97X-D3(BJ)": {"parts": [{"part": "Cr", "count": 1, "Hirshfeld_charge_e": 0.85, "Hirshfeld_spin": -0.09}, {"part": "O", "count": 2, "distances_Å": {"Cr–O": 1.537}, "Hirshfeld_charge_e": -0.21, "Hirshfeld_spin": 0.07}, {"part": "OEt", "count": 1, "distances_Å": {"Cr–O": 1.67}, "Hirshfeld_charge_e": 0.13, "Hirshfeld_spin": 0.0}, {"part": "OEt", "count": 1, "distances_Å": {"Cr–O": 1.916}, "Hirshfeld_charge_e": 0.45, "Hirshfeld_spin": 0.96}], "angles_degrees": {"O–Cr–O": [105, 108, 111, 112, 115]}, "zero_point_energy_eV": 3.968, "atoms_Å": "Cr 0.000 0.000 0.000; O -1.423 0.133 0.566; O 0.382 1.247 -0.808; C 1.417 -0.880 -2.886; C 0.794 -1.957 -2.033; O 0.226 -1.452 -0.792; H 2.247 -0.375 -2.369; H 1.822 -1.349 -3.796; H 0.674 -0.130 -3.198; H 1.524 -2.714 -1.702; H -0.039 -2.471 -2.535; C 0.364 2.199 2.417; C 1.236 0.977 2.507; O 1.153 0.029 1.530; H 0.565 2.853 3.278; H -0.703 1.926 2.431; H 0.575 2.765 1.496; H 1.126 0.386 3.462; H 2.339 1.180 2.605"}}, {"species": "CrO2(OEt)2⁻", "spin": "doublet", "⟨S²⟩_in_ωB97M-V": 0.77, "starts_relaxed": {"by the learned potential": 36, "by DFT": 3}, "in_ωB97X-D3(BJ)": {"parts": [{"part": "Cr", "count": 1, "Hirshfeld_charge_e": 0.66, "Hirshfeld_spin": 0.97}, {"part": "O", "count": 2, "distances_Å": {"Cr–O": 1.589}, "Hirshfeld_charge_e": -0.46, "Hirshfeld_spin": -0.03}, {"part": "OEt", "count": 1, "distances_Å": {"Cr–O": 1.83}, "Hirshfeld_charge_e": -0.38, "Hirshfeld_spin": 0.05}, {"part": "OEt", "count": 1, "distances_Å": {"Cr–O": 1.833}, "Hirshfeld_charge_e": -0.35, "Hirshfeld_spin": 0.04}], "angles_degrees": {"O–Cr–O": [97, 107, 110, 111, 112, 117]}, "zero_point_energy_eV": 4.013, "atoms_Å": "Cr 0.000 0.000 0.000; O -0.895 -1.223 -0.478; O 0.118 1.248 -0.976; C 1.221 -2.317 2.189; C 1.869 -0.966 1.891; O 1.651 -0.544 0.575; H 1.593 -3.086 1.492; H 1.438 -2.641 3.224; H 0.129 -2.245 2.063; H 2.966 -1.042 2.050; H 1.485 -0.216 2.611; C -2.285 2.278 1.189; C -1.993 0.884 1.744; O -0.643 0.529 1.633; H -2.017 2.326 0.122; H -3.354 2.532 1.304; H -1.683 3.034 1.720; H -2.637 0.140 1.229; H -2.270 0.855 2.819"}}], "notes_on_the_results": {"doubts": ["ωB97M-V lies 0.32 eV outside the other functionals' range for e⁻ + CrO2(OEt)2 → CrO2(OEt)⁻ + OEt⁺ (rearranged) + e⁻, so the main value is unsure. In smaller compounds of transition metals where it did so, CCSD(T) usually lay towards the others.", "The double hybrid lies 3.03 eV outside the other functionals' range for the adiabatic ionisation energy (and over 0.6 eV for the vertical electron affinity, the adiabatic electron affinity, the anion's vertical detachment energy, the vertical ionisation energy and 11 thresholds). Either side may be wrong, as where one determinant describes a species badly.", "In the reference determinant of B2GP-PLYP-D3(BJ), CrO2(OEt)2⁺ is a mixture of spins (⟨S²⟩ is 1.83, against 0.75 for a pure doublet), which makes B2GP-PLYP-D3(BJ) less sure.", "In the reference determinant of B2GP-PLYP-D3(BJ), CrO2(OEt)2⁻ is a mixture of spins (⟨S²⟩ is 0.97, against 0.75 for a pure doublet), which makes B2GP-PLYP-D3(BJ) less sure.", "In the reference determinant of B2GP-PLYP-D3(BJ), CrO(OEt)2 is a mixture of spins (⟨S²⟩ is 2.30, against 2.00 for a pure triplet), which makes B2GP-PLYP-D3(BJ) less sure.", "In the reference determinant of B2GP-PLYP-D3(BJ), CrO(OEt)2⁺ is a mixture of spins (⟨S²⟩ is 1.47, against 0.75 for a pure doublet), which makes B2GP-PLYP-D3(BJ) less sure.", "In the reference determinant of B2GP-PLYP-D3(BJ), CrO2(OEt) is a mixture of spins (⟨S²⟩ is 1.68, against 0.75 for a pure doublet), which makes B2GP-PLYP-D3(BJ) less sure.", "OEt keeps 1 imaginary mode, of up to 64i cm⁻¹, which pushing the atoms that way didn't remove.", "In the reference determinant of B2GP-PLYP-D3(BJ), CrO2(OEt)2⁺ at the neutral's structure is a mixture of spins (⟨S²⟩ is 2.07, against 0.75 for a pure doublet), which makes B2GP-PLYP-D3(BJ) less sure."]}, "run_times": ["ωB97X-D3(BJ) relaxations of a neutral species, with its vibrations, and its single points in four functionals and with spin–orbit coupling, and its ions at that structure, its Hartree–Fock orbitals and its dipole in small fields, in PySCF, 3 runs (11 to 19 atoms): 1,290 to 3,420 s each on 8 vCPUs (AMD EPYC, Intel Xeon).", "search over the ions' shapes, conformers and spins, with the learned potential OrbMol-v2, 4 runs (8 to 19 atoms): 68 to 118 s each on 4 vCPUs (AMD EPYC, Intel Xeon).", "ωB97X-D3(BJ) relaxations of a cation, with its vibrations, and its single points in four functionals and with spin–orbit coupling, in PySCF, 3 runs (11 to 19 atoms): 1,143 to 3,111 s each on 8 vCPUs (AMD EPYC).", "ωB97X-D3(BJ) relaxations of an anion, with its vibrations, and its single points in four functionals and with spin–orbit coupling, in PySCF, 3 runs (11 to 19 atoms): 1,659 to 3,129 s each on 8 vCPUs (AMD EPYC).", "search over shapes, conformers and spins, with the learned potential OrbMol-v2 (18 atoms): 108 s on 4 vCPUs (AMD EPYC).", "ωB97X-D3(BJ) relaxations of a neutral species, with its vibrations, and its single points in four functionals and with spin–orbit coupling, and its ions at that structure, its Hartree–Fock orbitals and its dipole in small fields, in PySCF, 2 runs (1 to 8 atoms): 36 to 363 s each on 4 vCPUs (AMD EPYC).", "ωB97X-D3(BJ) relaxations of a cation, with its vibrations, and its single points in four functionals and with spin–orbit coupling, in PySCF, 2 runs (1 to 8 atoms): 7 to 271 s each on 4 vCPUs (AMD EPYC).", "ωB97X-D3(BJ) relaxations of an anion, with its vibrations, and its single points in four functionals and with spin–orbit coupling, in PySCF, 2 runs (1 to 8 atoms): 10 to 289 s each on 4 vCPUs (AMD EPYC)."]}